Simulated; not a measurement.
{"formula": "Cd3ZnTe4", "space_group": "I-42m", "property": "electric field gradients and quadrupole couplings", "method": {"name": "r²SCAN+rVV10", "program": "dft", "known_error": "In our tests on 74 crystals, 83 quadrupole couplings of various elements lay typically 10% from the measured ones, and within 25% four times in five, though small ones can be far off."}, "notes": ["The gradients are for atoms at rest. Vzz is the tensor's principal value of largest size. A site's number counts its element's sites in the structure's order.", "Spin–orbit coupling is left out, which can move the gradients at and beside Te. In our tests it moved some heavy elements' by next to nothing, and Bi's in Bi₂Se₃ by over half.", "The remaining notes are on the crystal's structure and ground state.", "The gap in r²SCAN+rVV10 is typically 20 to 30% too narrow, by our tests.", "With spin–orbit coupling a gap in r²SCAN+rVV10 is usually too narrow, so it needn't be nearer the real one than the gap without."], "structure": {"cell": {"a": 6.41, "c": 12.792}, "sites": [["Cd", "2a", 0, 0, 0], ["Cd", "4d", 0, 0.5, 0.25], ["Zn", "2b", 0, 0, 0.5], ["Te", "8i", 0.2377, 0.2377, 0.3802]], "relaxed_in": "r²SCAN+rVV10", "starting_structure": "a calculated one from the Alexandria database"}, "values": {"sites": {"Cd1": {"Vzz_1e21_V_per_m2": 2.32, "asymmetry": 0.0}, "Cd2": {"Vzz_1e21_V_per_m2": -0.99, "asymmetry": 0.0}, "Zn": {"Vzz_1e21_V_per_m2": 0.0}, "Te": {"Vzz_1e21_V_per_m2": 2.58, "asymmetry": 0.54}}}, "ground_state": {"method": "r²SCAN+rVV10", "program": "dft", "energy_above_hull_meV_per_atom": 4, "magnetic_order": "none"}, "notes_on_the_results": {"notes": ["At Zn, Vzz is under 0.005 in size, and is counted as zero."]}, "run_times": {"this_property": ["r²SCAN+rVV10 single point with electric field gradients (8 atoms, 147 k-points): 27 s on 4 vCPUs (Intel Xeon)."]}}